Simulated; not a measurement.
{"fragment": "CH3", "formula": "CH3", "covered_by": "CH3*, 8 in the cell, or 7.8 a nm²", "face": "Ir(111)", "about": "Part of a network of reactions for the thermal atomic layer deposition of Ir on itself. The slab was cut from the crystal at rev-vdW-DF2's lattice (a = 3.859 Å), and is 11.1 Å thick, with its lowest 67% of atoms held. In rev-vdW-DF2's tests of this slab with Cl, CO and an adatom, a finer k-mesh than the energies' moved an energy of adsorption by up to 0.02 eV (1.0%), a wider cell (where the site was the same) by 0.05 eV (2.3%), and more held layers by 0.06 eV (2.9%), where the percentages are of those energies' mean size.", "method": "Plane-wave PAW DFT in our DFT code. rev-vdW-DF2 made the structures and vibrations, from starts that learned potentials proposed, and r²SCAN+rVV10, optB88-vdW and RPBE are single points on those structures. optB88-vdW is close kin to rev-vdW-DF2, so their agreement shows little. RPBE has no dispersion, so it binds large fragments too weakly, to the slab and to each other. A star marks what is adsorbed. Energies are electronic, with no zero-point energy unless they say so. PET-MAD ran with D3 dispersion. The slab is Ir96, with its lowest 64 atoms held, in a cell of 1.03 nm² by 27.5 Å, with a dipole correction. Its k-mesh is 2×2 shifted for structures and 3×3 shifted for energies, which are extrapolated from a Gaussian smearing of 0.2 eV. Each energy had a search for lower electronic states. rev-vdW-DF2's also tested for a magnet, and the other methods have spin only where it found one. In a bond or a structure the slab's atoms are marked (s) and the layer's (l), and z is from the slab's highest atom under the layer alone. Atoms count as bonded within 1.22 times the sum of their covalent radii plus 0.1 Å, and hollows of different stacking aren't told apart. Wavenumbers are with the slab held still, so by the reduced mass the stretch of a bond to one of its atoms is too low, by up to about half where that atom is much the lighter. The layer is held still too, so the stretch of a heavy atom's bond to one of its light atoms can be several times too low. The layer's copies are spectators, and whatever the equation names is added to them. Every structure has that same count, which stay whole on the slab but are arranged anew, and its energy is taken against the layer alone, as its own search arranged it, which needn't be the lowest way. What is added can squeeze the spectators into the rest of a small cell, which can cost more than on a wide face at this coverage. Only a metal atom that is added, bare or in a complex, may bond to spectators, and not if one of its ligands is their like. Any other bond to one counts as another species, and so as another step. Whether such a layer would form, or last at a process's temperature, isn't tested here.", "the_layer_alone_in_rev-vdW-DF2": {"copies_by_their_bonds": {"C to 1 Ir": 8}}, "known_errors": ["Against 9 binding energies of H, O and small molecules on Ru, Rh and Ir, derived from measurements, the mean absolute error was 0.33 eV (29% of the mean size) in rev-vdW-DF2, 0.49 (43%) in r²SCAN+rVV10, 0.33 (29%) in optB88-vdW and 0.29 (25%) in RPBE. In rev-vdW-DF2, all of them were too strong. RPBE's error is mostly that of NH₃ and two alkanes, which it binds too weakly or not at all. In rev-vdW-DF2, 7 differences between them of over 0.2 eV (0.61 on average) were 25% off, and 100% had the right sign. So rev-vdW-DF2 missed our pass mark (0.2 eV and 25%, with differences under 50% off and 85% right in sign). Trends between faces are barely tested. No measured case had a halogen, a precursor or a large ligand, or was on Mo or a compound.", "That check is of clean faces. Among spectators only two values were checked, water's binding among O on Ru and CO's barrier to burning among O on Rh (with 0.44 of a layer, against the measured 0.5), and the mean absolute error was 0.18 eV (20% of the mean size) in rev-vdW-DF2, 0.33 (37%) in r²SCAN+rVV10, 0.18 (21%) in optB88-vdW and 0.27 (30%) in RPBE. These are too few for a pass.", "A lower arrangement may exist. A fragment that is no step's reactant has seldom had such a start.", "Of 161 random states and tops on covered faces, a search twice as long from another seed found one lower by over 0.1 eV for 29 (18%), by 1.12 eV at most, and only a higher one for 25. It found one for 1 of the 2 that had none.", "In 14 random cases with no spin in the narrower cells, VASP's r²SCAN+rVV10 gave the saddles' heights over their two ends within 0.008 eV of this program's on average (1.0% of their mean size), and 0.04 eV at worst."], "search": "The learned potential PET-MAD relaxed 72 starts, and then 32 changes to the lowest. Some were set aside, as a spectator broke up (12 starts); a spectator rose out of contact with the slab (4 starts). Another learned potential relaxed the lowest again. DFT relaxed 4 of the proposed structures.", "reaction": "CH3(g) → CH3*", "its_energy_eV": {"covered": {"rev-vdW-DF2": -1.18, "r²SCAN+rVV10": -1.2, "optB88-vdW": -1.06, "RPBE": -0.15, "range": "1.05 eV, 117% of their mean size (0.14 eV without RPBE)", "signs": "agree"}, "clean": {"rev-vdW-DF2": -2.22, "r²SCAN+rVV10": -2.16, "optB88-vdW": -2.19, "RPBE": -1.69}}, "rise_from_the_clean_face_eV": {"rev-vdW-DF2": 1.04, "r²SCAN+rVV10": 0.96, "optB88-vdW": 1.13, "RPBE": 1.53, "range": "0.57 eV, 49% of their mean size (0.17 eV without RPBE)", "signs": "agree"}, "in_rev-vdW-DF2": {"bonded": "C to 1 Ir", "bonded_on_the_clean_face": "C to 1 Ir", "bonds_to_the_slab_Å": {"C1–Ir(s)": [2.11]}, "own_bonds_Å": {"C1–H2": 1.09, "C1–H3": 1.09, "C1–H4": 1.1}, "bader_charge_e": -0.14, "bader_charges_e": {"C1": -0.14, "H2": -0.01, "H3": 0.02, "H4": -0.01}, "work_function_eV": {"the_layer_alone": 4.86, "with_it": 4.75}, "wavenumbers_cm-1": "253 314 464 478 741 744 1165 1412 1431 2966 3039 3088", "to_the_nearest_spectators_Å": ["H2–H(l) 1.86", "H4–H(l) 1.87", "H4–H(l) 2.07"], "structure_Å": "C1 0.00 0.00 2.10; H2 -0.47 -0.94 2.41; H3 -0.49 0.84 2.60; H4 1.05 -0.05 2.40; Ir(s) -0.17 0.28 0.01; H(l) -2.23 -0.32 2.53; H(l) 1.38 1.78 2.53; H(l) 2.10 -1.83 2.51"}, "run_times": ["a search for a fragment's layers with the learned potential PET-MAD (152 atoms): 4,405 s on 16 vCPUs (AMD EPYC).", "anneals by molecular dynamics, and relaxations with a learned potential, and not DFT, 2 runs (128 to 132 atoms): 117 to 128 s each on one shared H100.", "relaxations with a learned potential, and not DFT, 3 runs (128 to 132 atoms): 1 to 2 s each on one shared H100.", "rev-vdW-DF2 relaxation of a slab in our DFT code, 12 runs (128 to 132 atoms): 69 to 169 s each on 16 vCPUs (AMD EPYC, Intel Xeon).", "rev-vdW-DF2 single point on a slab in our DFT code, with a search for lower electronic states, 3 runs (128 to 132 atoms): 56 to 473 s each on 16 vCPUs (AMD EPYC, Intel Xeon).", "a search for a fragment's poses with the learned potential PET-MAD (100 atoms): 99 s on 16 vCPUs (AMD EPYC).", "a search for a fragment's poses among spectators with the learned potential PET-MAD (132 atoms): 856 s on 16 vCPUs (AMD EPYC).", "r²SCAN+rVV10 single point on a slab in our DFT code, with a search for lower electronic states, 2 runs (128 to 132 atoms): 213 to 239 s each on 16 vCPUs (AMD EPYC).", "optB88-vdW single point on a slab in our DFT code, with a search for lower electronic states, 2 runs (128 to 132 atoms): 65 to 77 s each on 16 vCPUs (AMD EPYC).", "RPBE single point on a slab in our DFT code, with a search for lower electronic states, 2 runs (128 to 132 atoms): 59 s each on 16 vCPUs (AMD EPYC).", "rev-vdW-DF2 force constants of an adsorbate by finite differences in our DFT code (132 atoms): 436 s on 16 vCPUs (AMD EPYC)."]}